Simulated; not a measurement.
{"film": "amorphous InGaZnO₄", "defect": "one added H", "series": "Added H atoms in amorphous InGaZnO₄, from site to site", "method": "Plane-wave PAW DFT in our DFT code, at the one k-point (¼, ¼, ¼) and at the film's own fixed lattice. r²SCAN found the structures, with the middle of a smooth cutoff at 330 eV in the searches and then at 540 eV. HSE06, DD-PBE0 and HISS are single points at those structures, at 510 eV. DD-PBE0 has 1/ε∞ = 0.276 of exact exchange, by the film's calculated ε∞, and HISS is a double range-separated hybrid. An even number of electrons was relaxed without spin, and then tested for a lower magnetic state in r²SCAN, but in the hybrids only at saddles with a narrow gap. \"HSE06, relaxed\" is no single point, but has each structure converged again in HSE06. At each charge DFT relaxed starting structures about the site, and for a full shell that stayed there a learned potential proposed more. The lowest form at the site was taken, which needn't be the lowest in the cell. Where hops were searched, it then settled, step by step, into any lower minimum that it reaches with its electrons kept, either over less than 0.2 eV or, if that minimum is no hop away, by a way no higher than its lowest hop. Values are for the settled form unless they say otherwise. H was searched throughout one sphere, of radius 3.5 Å about an O, so its forms lie at different places. At +1 it's a hydroxyl. At −1 it was searched as H⁻ on metal, and separately as a hydroxyl beside two electrons that metals trap within 4.2 Å of the H, and a level takes the lower of those in each method unless it says otherwise. That second search mostly began by drawing two metals together as the O between them made way. It had no learned potential, hops or settling, so how fast its form arises is unknown, and charge 0 wasn't started from it. A formation energy has the Fermi level at the conduction edge, counts O from ½O₂ and H from ½H₂ at rest, and has Kumagai and Oba's correction for a charge's images. A level (q/q′) is the Fermi level at which those charges tie. Levels are counted from the same method's conduction edge in the perfect cell, with its atoms at rest, so a negative one is in the gap and a positive one in the band. That edge is at Γ, from a 2×2×2 mesh. Electrons that spread over more than a quarter of the atoms are the band's, and give no value. Atoms' shares and charges, lengths and harmonic wavenumbers are r²SCAN's. A free energy adds the ideal gas and three modes for each atom that comes or goes, and no other change in the film's vibrations or edges. To see whether the glass itself had relaxed, each full shell's form was undone, with any missing O put back in the best of up to 25 holes. A form one hop away wasn't, and may include such a gain. It's the end of one of the lowest few hops, and others may end lower. In, Ga and Zn count as bonded to O within 2.65, 2.35 and 2.5 Å, and to H within 2.45, 2.2 and 2.25. A bond to O is broken or made if it passes that by 0.15 Å on both sides. Coordinates are in Å from the O, the vacant site, the H or the middle of two H.", "film's_making": "The film is modelled by 8 cubic, periodic and stoichiometric cells of 168 atoms, with no surface and no hydrogen of their own. A learned potential cooled each from a melt, at 10 K/ps from 1,900 to 700 K, at no pressure. r²SCAN relaxed the cells to zero pressure, though a cube keeps a shear stress of about 1 GPa, and aged them: it put a vacancy (neutral, and +2) or a proton at each O, or a hydride beside each metal atom, relaxed, undid that and relaxed again, and kept any form that was over 0.04 eV lower with no O–O or metal–metal bond. A wider search can still find lower ones. A sputtered or ALD film isn't made so, and its structure may differ.", "known_errors": "At 34 sites r²SCAN's search was repeated with twice the effort and another seed. Of their 60 forms, 49 kept their energy within 0.05 eV. Seven came out lower, by up to 0.4 eV (about 30% of r²SCAN's gap), and four higher, by up to 0.75. Forms in five compositions were relaxed again in cells eight times as large, in r²SCAN at the lower cutoff and with no new search. Some bare vacancies then gave their electrons to the band, and fell by 0.4 to 1.5 eV (30% of r²SCAN's gap or more), so the small cell can hold forms that a film wouldn't. They were all three neutral ones whose filled level lay within 0.3 eV of the conduction edge, three of 13 from there to 0.7, and seven of nine at +1 within 0.6, but none of 13 deeper forms. With electrons kept at the defect, 39 levels moved by 0.05 eV (root mean square; 4% of that gap), and 81 formation energies by 0.06, but 20 others, in which more than five atoms move over 0.5 Å, by 0.18 (15%). At the same structures, 16 r²SCAN levels differed in VASP by 0.04 eV, and 40 formation energies by 0.07 (root mean squares; 3 and 5% of the gap). From each method's conduction edge, 29 levels lay on average 0.57 eV higher in r²SCAN than in the RPA with G₀W₀'s edge, and 0.40 higher in HSE06 (19 and 14% of G₀W₀'s gap). DD-PBE0's and HISS's differed from the RPA's by 2 and 5% of it (root mean squares), though their gaps are 17% wider. Those tests were made before the hydroxyl was searched at −1. With about twice the starts its energy stayed within 0.05 eV at 17 of 24 sites, fell at six, by up to 0.3 eV (about 25% of r²SCAN's gap), and rose at one, by 0.4. A site then also starts from the whole cell's other minima, which lowered about one in eight, by a median of 0.3 eV and up to 1.2. Others may be missed by as much. In cells eight times as large, 20 forms with two electrons trapped beside one H were relaxed again too. Five of the nine whose filled level lay over r²SCAN's conduction edge or within 0.3 eV of it gave them to the band, but none of 11 deeper ones. With their electrons kept, their levels moved by 0.05 eV (root mean square; 3% of r²SCAN's gap). With the hydroxyl, 13 r²SCAN levels differed in VASP by 0.02 eV (2% of the gap), and 11 lay on average 0.57 eV over the RPA's, HSE06's 0.36 over, DD-PBE0's 0.04 under and HISS's 0.06 over (19, 12, 1 and 2% of G₀W₀'s gap). The correction for images puts its whole charge at the H, which by a model of two point charges lowers its level by about 0.02 eV.", "lab_check": "We found no measured thermodynamic level or formation energy of this defect in an amorphous film, so those and their trends with composition are unchecked. r²SCAN and HSE06 make H a shallow donor in crystalline ZnO, In₂O₃ and β-Ga₂O₃, as H or muonium is observed to be, while DD-PBE0 and HISS put its (+1/−1) level 0.3 eV under β-Ga₂O₃'s conduction edge. In dense amorphous InGaZnO₄ each method makes the lowest H⁺ stabler than the lowest H⁻ up to the conduction edge, in all eight cells, and in HSE06 no neutral atom was stable at any of 58 sites, as measured carriers and muons imply. A hydroxyl beside two trapped electrons, which was searched after that check, is stabler than the cell's lowest H⁺ at the edge in one of them in DD-PBE0 and HISS, and in none in r²SCAN or HSE06. With no bar set, H⁻'s filled level there (at the 50 or so sites where it stood out from the valence band) was on average 27% shallower in HSE06 than a measured state that grows with H but may be OH's, and 3 to 6% deeper in HISS and DD-PBE0. Five of hydrogen's harmonic wavenumbers in crystalline ZnO and In₂O₃ were 5.3% from measured ones in r²SCAN (root mean square, with the stretches' anharmonicity taken out), which just misses our bar of 5%. HSE06's gap of amorphous InGaZnO₄ is 21% under measured ones, and DD-PBE0's and HISS's are 8 to 9% over.", "cell": {"atoms": "In24 Ga24 Zn24 O96", "side_Å": 12.93, "film's_density_g/cm³": 5.84}, "site": "cell 1, site 162, an O that was chosen at random, apart from its cell's others, but its defect then led to a lower form of the cell, in which it needn't be a typical one", "cell's_gap_eV": {"r²SCAN": 1.3, "HSE06": 2.42, "DD-PBE0": 3.36, "HISS": 3.31, "HSE06, relaxed": 2.46}, "calculated_static_permittivity_in_the_correction": 13.1, "charges": [{"charge": "+1", "starting_structures": "54, of which 10 went to another place or bonding", "hydrogen_is": "a hydroxyl", "hydrogen": [{"nearest_O_Å": 0.983, "next_O_Å": 1.8, "between_those_O_Å": 2.72, "nearest_O's_metals": "Ga at 2.02 Å (5 O), In at 2.28 Å (6 O), In at 2.33 Å (5 O)", "Bader_charge_e": 0.61}], "from_the_chosen_site_Å": 3.23, "film's_change": {"furthest_move": "Ga by 0.38 Å", "bonds_made": "1 Ga–O"}, "atoms_within_3.5_Å_xyz": "H 0.00 0.00 0.00; O -0.98 -0.10 -0.03; O 1.66 0.00 -0.71; In -0.98 1.53 -1.69; In 2.34 0.61 1.18; In -1.37 -2.30 0.42; Ga -2.30 1.05 1.00; Ga 1.73 -1.80 -1.20; O -1.14 2.57 0.15; O 1.42 -0.95 2.25; O 0.69 -2.79 -0.08; O 1.24 2.01 2.16; O -3.01 -0.83 1.31; O 0.77 2.13 -2.59; O -1.47 0.19 -3.12", "H's_wavenumbers_cm⁻¹": [3372, 1052, 753], "formation_energy_eV": {"r²SCAN": -0.61, "HSE06": -0.41, "DD-PBE0": -0.02, "HISS": -0.05, "HSE06, relaxed": -0.39}, "of_which_the_images'_correction_in_r²SCAN_eV": 0.11, "a_lower_form_one_hop_away": {"hop": "the proton moves to another O", "barrier_in_r²SCAN_eV": 0.65, "formation_energy_eV": {"r²SCAN": -0.73, "HSE06": -0.61, "DD-PBE0": -0.23, "HISS": -0.34, "HSE06, relaxed": -0.59}}, "to_add_for_a_free_energy_eV": {"for its H, against 0.05 bar of H₂": {"100 °C": 0.44, "250 °C": 0.56}}}, {"charge": "0", "searched_without": "any start from the hydroxyl beside trapped electrons, which with one electron may be a form too, and the lowest", "starting_structures": "2, of which 1 gave electrons to the conduction band", "hydrogen_is": "H on metal", "hydrogen": [{"nearest_O_Å": 2.422, "its_metals": "Zn at 1.61 Å (4 O), In at 1.98 Å (4 O)", "Bader_charge_e": -0.27}], "from_the_chosen_site_Å": 2.17, "film's_change": {"furthest_move": "O by 0.48 Å", "bonds_broken": "1 In–O", "bonds_made": "1 Zn–O"}, "formation_energy_eV": {"r²SCAN": 1.8, "HSE06": 2.25, "DD-PBE0": 2.3, "HISS": 2.48}}, {"charge": "−1", "searched_as": "H⁻ on metal", "starting_structures": "45, of which 7 went to another place or bonding and 3 gave electrons to the conduction band", "hydrogen_is": "H on metal", "hydrogen": [{"nearest_O_Å": 2.556, "its_metals": "Zn at 1.60 Å (3 O), In at 1.96 Å (4 O)", "Bader_charge_e": -0.43}], "from_the_chosen_site_Å": 2.21, "film's_change": {"furthest_move": "O by 0.55 Å", "move_over_0.5_Å": "1 O", "bonds_broken": "1 In–O", "bonds_made": "1 Zn–O"}, "atoms_within_3.5_Å_xyz": "H 0.00 0.00 0.00; Zn -1.46 0.58 -0.33; In 1.13 0.34 -1.56; Zn 1.61 -1.49 1.13; Zn 1.33 1.63 1.39; O -0.52 1.66 1.88; O 2.23 -1.14 -0.65; O -2.27 -1.35 -0.31; O 2.02 1.79 -0.36; O -0.39 -0.23 -2.84; O 0.02 -2.69 1.13; O 1.69 -0.03 2.38; O -1.21 2.18 -1.63; Ga -1.71 -2.01 1.40; O -3.12 1.45 0.16; O -1.74 -0.91 2.88", "H's_wavenumbers_cm⁻¹": [1628, 1057, 692], "highest_filled_Kohn–Sham_level_with_over_8%_on_H,_where_near_or_over_the_valence_edge_eV": {"r²SCAN": -1.07, "HSE06": -2.05, "DD-PBE0": -2.98, "HISS": -2.87, "HSE06, relaxed": -2.14}, "formation_energy_eV": {"r²SCAN": 0.69, "HSE06": 0.49, "DD-PBE0": 0.06, "HISS": 0.03, "HSE06, relaxed": 0.43}, "of_which_the_images'_correction_in_r²SCAN_eV": 0.12, "to_add_for_a_free_energy_eV": {"for its H, against 0.05 bar of H₂": {"100 °C": 0.33, "250 °C": 0.45}}}, {"charge": "−1", "searched_as": "a hydroxyl beside two trapped electrons", "starting_structures": "104, of which 44 gave electrons to the conduction band, 6 trapped their charge elsewhere in the film and 9 went to another place or bonding", "hydrogen_is": "a hydroxyl", "hydrogen": [{"nearest_O_Å": 0.965, "next_O_Å": 2.89, "between_those_O_Å": 2.67, "nearest_O's_metals": "Ga at 1.96 Å (5 O), Zn at 2.15 Å (5 O), In at 2.63 Å (4 O)", "Bader_charge_e": 0.58}], "trapped_electrons": {"of_the_highest_filled_level": "In with 4 O has 18% (and gains 0.60 e), In with 4 O has 16% (and gains 0.53 e)", "closest_of_those_metals": "In–In at 2.68 Å, against 3.49 in the perfect film"}, "from_the_chosen_site_Å": 2.95, "film's_change": {"furthest_move": "O by 2.02 Å", "move_over_0.5_Å": "5 O, 1 In and 1 Zn", "bonds_broken": "2 In–O, 1 Ga–O and 1 Zn–O", "bonds_made": "1 Ga–O and 3 Zn–O"}, "atoms_within_3.5_Å_xyz": "H 0.00 0.00 0.00; O -0.80 0.42 -0.34; Ga -0.39 1.75 -1.72; Zn -2.45 0.68 1.00; O 0.31 2.85 -0.36; O 0.59 0.43 2.91; In 0.25 2.41 1.83; In -2.35 -0.93 -1.99; O 1.16 1.22 -2.76; O 3.13 0.80 -0.81; O -2.25 -0.79 2.36; O -1.60 0.80 -2.91; O -3.34 -0.70 -0.18; O -1.78 2.32 1.91", "H's_wavenumbers_cm⁻¹": [3759, 780, 500], "trapped_electrons'_Kohn–Sham_level_eV": {"r²SCAN": -0.75, "HSE06": -1.46, "DD-PBE0": -2.33, "HISS": -2.09, "HSE06, relaxed": -1.51}, "formation_energy_eV": {"r²SCAN": 0.14, "HSE06": -0.16, "DD-PBE0": -0.57, "HISS": -0.46, "HSE06, relaxed": -0.21}, "of_which_the_images'_correction_in_r²SCAN_eV": 0.06, "relaxed_at_+1,_in_r²SCAN_at_the_lower_cutoff": {"over_the_form_given_at_+1_eV": 1.58, "film's_furthest_atom_from_its_first_place_Å": 1.64}}], "level_(+1/−1)_from_the_conduction_edge_eV": {"r²SCAN": 0.38, "HSE06": 0.13, "DD-PBE0": -0.28, "HISS": -0.21, "HSE06, relaxed": 0.09}, "that_level_with_each_form_at_−1_eV": {"searched as H⁻ on metal": {"r²SCAN": 0.65, "HSE06": 0.45, "DD-PBE0": 0.04, "HISS": 0.04, "HSE06, relaxed": 0.41}, "searched as a hydroxyl beside two trapped electrons": {"r²SCAN": 0.38, "HSE06": 0.13, "DD-PBE0": -0.28, "HISS": -0.21, "HSE06, relaxed": 0.09}}, "that_level_with_the_lower_forms_one_hop_away_eV": {"r²SCAN": 0.44, "HSE06": 0.23, "DD-PBE0": -0.17, "HISS": -0.06, "HSE06, relaxed": 0.19}, "stable_charge_at_the_conduction_edge,_before_any_hop": {"r²SCAN": "+1", "HSE06": "+1", "DD-PBE0": "−1", "HISS": "−1", "HSE06, relaxed": "+1"}, "those_methods_agree_on_it": false, "notes": ["Adding this defect and undoing it lowered the cell by 0.18 eV in r²SCAN, so the search began again from the lower cell, in which the chosen O may have moved, and all values are counted from that.", "At charge 0, in relaxed HSE06, the electrons lie in the conduction band, so there is no value.", "At charge 0, the program warns of gap_may_close in relaxed HSE06.", "At charge 0, relaxing in HSE06 led to another structure, with a move of 1.5 Å, so that has no value.", "In the second form at −1, the film doesn't go back once the defect is undone, but in r²SCAN stays 1.54 eV over where it began."], "note_on_the_runs": "A run of rough relaxations has up to four, with the time of all and the steps of the longest.", "run_times": ["rough r²SCAN relaxations of a search, in our DFT code, 54 runs (168 to 169 atoms): 51 to 1,691 s each on 4 vCPUs (AMD EPYC, Intel Xeon).", "relaxations with a learned potential, and not DFT, 4 runs (169 atoms): 6 to 7 s each on one shared H100.", "rough r²SCAN relaxations of a search, in our DFT code, 34 runs (168 to 169 atoms): 44 to 503 s each on 8 vCPUs (AMD EPYC).", "r²SCAN relaxation and single point, in our DFT code, 7 runs (168 to 169 atoms): 182 to 579 s each on 8 vCPUs (AMD EPYC, Intel Xeon).", "single points in HSE06, DD-PBE0, HISS, with the search for lower states, in our DFT code, 4 runs (168 to 169 atoms): 36 to 132 s each on one H200.", "HSE06 relaxation and single point, in our DFT code, 4 runs (168 to 169 atoms): 21 to 72 s each on one H200.", "r²SCAN force constants by finite differences, in our DFT code, 3 runs (169 atoms): 210 to 658 s each on 8 vCPUs (AMD EPYC, Intel Xeon).", "the molecule H₂ in each method, in our DFT code (2 atoms): 114 s on 8 vCPUs (AMD EPYC).", "single points in HSE06, DD-PBE0, HISS, with the search for lower states, in our DFT code (169 atoms): 49 s on one H100.", "HSE06 relaxation and single point, in our DFT code (169 atoms): 33 s on one H100.", "single points in r²SCAN, HSE06, DD-PBE0, HISS, with the search for lower states, in our DFT code (168 atoms): 117 s on one H200.", "single points in HSE06, with the search for lower states, in our DFT code (168 atoms): 34 s on one H200."]}